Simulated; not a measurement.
{"subject": "Segregation of Cl in place of Co to the Σ3 (112)[1-10] symmetric tilt boundary of CoSi2 (fluorite)", "series": ["Guests in place of Co at the Σ3 (112)[1-10] symmetric tilt boundary of CoSi2 (fluorite), in which the guest changes", "Cl in place of Co at the grain boundaries of CoSi2 (fluorite), in which the boundary changes"], "method": "Plane-wave PAW r²SCAN, at a cutoff of 510 eV, with no spin–orbit coupling, zero-point energy or entropy. The periodic cell has 198 sites and one guest for every 1.04 nm² of the boundary, 9.2 Å from its images. Its size is fixed, and its second boundary, whose atoms are held, is 12.1 Å away. The learned potential PET-MAD proposed forms at the boundary from 53 starts. r²SCAN relaxed 6 of those forms, mostly the likeliest to be lowest. The perfect crystal, in a cell of 96 sites, was searched likewise. Throughout, the perfect crystal included, the guest replaces one Co atom. It may prefer another sort of site, which isn't compared here. A guest beside a vacancy wasn't tried, and a large one may lie lower there. Relaxations ran to 0.015 eV/Å, looser than the program's default, on 4 k-points with a Gaussian smearing of 0.25 eV. Each energy is a single point on 24 k-points, at a smearing of 0.15 eV, with a search for lower electronic states, extrapolated to no smearing. In those the program solves a few k-points and interpolates to the rest, which isn't its default, and the search's trials take a coarser mesh. The other cells' meshes are about as dense. The other methods are such single points on r²SCAN's lowest structures, scaled to their own volume of CoSi2: PBEsol (390 eV, lengths × 0.9993) and RPBE (390 eV, lengths × 1.0144). Neighbours are an element's atoms up to 1.25 times as far as its nearest. A segregation energy is a form's energy less that of the guest's lowest form in the perfect crystal, so a negative one means that the boundary binds it. The perfect crystal's lowest form was also relaxed in r²SCAN in a cell of 324 sites. That changes its lowest energy by -0.15 eV in r²SCAN, and the segregation energies count from there. PBEsol and RPBE take r²SCAN's change. Whether the guest would dissolve or precipitate isn't tested.", "known_errors": "In our tests on 6 cases in conducting compounds, twice the area moved the lowest segregation energy by 0.03 eV on average (3% of the mean size, and at most 0.05 eV), and the change in the work of separation by 0.02 eV on average (2% of the mean size, and at most 0.03 eV). Harder searches on other potentials found a form over 0.05 eV lower, in the bulk or at the boundary, in 1 of 20 random cases, and on the faces in 1 of 20. The wider cells were of NiAl, RuAl and TiN, the searches were in those, ZrN and TaN, and neither had a silicide or an antisite. ", "lab_check": "Too few measurements could be compared to pass or fail our segregation energies in conducting compounds. Against the only one, a loosely measured free energy in NiAl, r²SCAN bound the guest too strongly, by 438% of the measured size.", "clean_boundary": {"method": "r²SCAN", "crystal": "fluorite", "sigma": 3, "disorientation_deg": 60.0, "energy_J_m2": 0.712, "excess_volume_A": 0.14, "work_of_separation_J_m2": 3.52, "roomiest_hole_radius_A": 2.33, "roomiest_hole_radius_in_the_bulk_A": 2.3, "repeat_in_coincidence_cells": 1, "found_by": "A search of 869 trials on interatomic potentials, ranked by the learned PET-MAD, varied the grains' slide, the boundary's number of atoms and its repeat, at the crystal's composition. r²SCAN relaxed the lowest candidates, and this is the lowest of those that ended soundly, or the simplest that ties with it."}, "in_the_perfect_crystal": [{"form": "in place of Co", "r²SCAN": {"site_without_the_guest": {"neighbours": "8 Si at a mean 2.30 Å", "Voronoi_volume_A3": 10.6}, "guest_to_neighbours_A": {"Si": [2.61, 2.61, 2.61, 2.61, 2.61, 2.61, 2.61, 2.61]}, "guest_Voronoi_volume_A3": 15.4, "largest_move_of_the_host_A": 0.31, "guest_Bader_charge_e": -0.88}}], "at_the_boundary": [{"form": "in place of Co, 1.1 Å from the plane", "such_places_per_nm2": 2.89, "r²SCAN": {"site_without_the_guest": {"neighbours": "7 Si at a mean 2.29 Å and 1 Co at a mean 2.41 Å", "Voronoi_volume_A3": 10.6}, "guest_off_that_site_A": 0.51, "guest_to_neighbours_A": {"Si": [2.18, 2.42, 2.43], "Co": [2.93, 3.34, 3.34, 3.41, 3.64, 3.64]}, "guest_Voronoi_volume_A3": 15.8, "largest_move_of_the_host_A": 0.52, "guest_Bader_charge_e": -0.97, "segregation_energy_eV": -0.38}}, {"form": "in place of Co, on the plane (the roomiest site)", "such_places_per_nm2": 2.89, "r²SCAN": {"site_without_the_guest": {"neighbours": "8 Si at a mean 2.38 Å", "Voronoi_volume_A3": 12.4}, "guest_off_that_site_A": 0.7, "guest_to_neighbours_A": {"Si": [2.17, 2.45, 2.7]}, "guest_Voronoi_volume_A3": 18.1, "largest_move_of_the_host_A": 0.44, "guest_Bader_charge_e": -0.9, "segregation_energy_eV": -0.07}}, {"form": "in place of Co, 1.2 Å from the plane", "such_places_per_nm2": 2.89, "r²SCAN": {"site_without_the_guest": {"neighbours": "8 Si at a mean 2.38 Å and 1 Co at a mean 2.41 Å", "Voronoi_volume_A3": 11.1}, "guest_off_that_site_A": 0.34, "guest_to_neighbours_A": {"Co": [2.25], "Si": [2.6, 2.6, 2.61, 2.66, 2.67, 2.69, 2.73]}, "guest_Voronoi_volume_A3": 15.4, "largest_move_of_the_host_A": 0.66, "guest_Bader_charge_e": -0.78, "segregation_energy_eV": 0.05}}, {"form": "in place of Co, 2.0 Å from the plane", "such_places_per_nm2": 2.89, "r²SCAN": {"site_without_the_guest": {"neighbours": "8 Si at a mean 2.32 Å", "Voronoi_volume_A3": 10.8}, "guest_off_that_site_A": 0.45, "guest_to_neighbours_A": {"Si": [2.34, 2.55, 2.56, 2.84, 2.85, 2.85, 2.91, 2.91]}, "guest_Voronoi_volume_A3": 17.2, "largest_move_of_the_host_A": 0.74, "guest_Bader_charge_e": -0.84, "segregation_energy_eV": 0.3}}, {"form": "in place of Co, 3.5 Å from the plane (the tightest site)", "such_places_per_nm2": 2.89, "r²SCAN": {"site_without_the_guest": {"neighbours": "8 Si at a mean 2.29 Å", "Voronoi_volume_A3": 10.4}, "guest_to_neighbours_A": {"Si": [2.58, 2.6, 2.6, 2.6, 2.61, 2.69, 2.69, 2.69]}, "guest_Voronoi_volume_A3": 15.8, "largest_move_of_the_host_A": 0.45, "guest_Bader_charge_e": -0.86, "segregation_energy_eV": 0.7}}, {"form": "in place of Co, 3.2 Å from the plane", "such_places_per_nm2": 2.89, "r²SCAN": {"site_without_the_guest": {"neighbours": "8 Si at a mean 2.30 Å", "Voronoi_volume_A3": 10.5}, "guest_off_that_site_A": 0.51, "guest_to_neighbours_A": {"Si": [2.21, 2.51, 2.52, 2.57, 2.73]}, "guest_Voronoi_volume_A3": 15.5, "largest_move_of_the_host_A": 0.42, "guest_Bader_charge_e": -0.95, "segregation_energy_eV": 0.96}}], "lowest_form": {"segregation_energy_eV": {"r²SCAN": -0.38, "PBEsol": -0.46, "RPBE": -0.41}, "agreement": "The methods agree on the sign. In r²SCAN, PBEsol and RPBE the boundary binds the guest. They span 0.08 eV, or 17% of the largest."}, "cohesion": {"method": "The cell is parted at the weakest cut that was found for the clean boundary (others may be as weak) by 13 Å of vacuum, with a dipole correction, and relaxed. The change in the work of separation is the guest's energy on the faces less that in its lowest form at the boundary (Rice and Wang's measure), so a positive one strengthens it and a negative one embrittles it. This is ideal brittle parting, with no plasticity, and it matters only as far as the guest gathers there. r²SCAN relaxed 2 of the potential's forms on the faces.", "lab_check": "Too few measurements could be compared to pass or fail our changes to cohesion in conducting compounds. r²SCAN had the right sign for 0 of 2 guests that mechanical tests find to strengthen NiAl's boundaries, or for 2 of 2 with the guest left where the cut finds it. No other compound was checked.", "doubts": ["Some of these results are doubtful; see the notes after them."], "with_the_guest_in_its_lowest_form_on_or_just_under_either_face": {"form": "1.4 Å beyond the outermost plane of a face, with one Co site left empty 2.6 Å away", "r²SCAN": {"site_without_the_guest": {"neighbours": "5 Si at a mean 2.32 Å and 5 Co at a mean 2.57 Å"}, "guest_off_that_site_A": 2.6, "guest_to_neighbours_A": {"Co": [2.27, 2.27], "Si": [2.89]}, "largest_move_of_the_host_A": 0.2, "guest_Bader_charge_e": -0.57, "change_in_work_function_eV": 0.28, "segregation_energy_eV": -5.54}, "change_in_work_of_separation_eV_per_guest": {"r²SCAN": -5.16, "PBEsol": -4.65, "RPBE": -4.72}, "at_this_coverage": {"r²SCAN": {"J_m2": -0.8, "percent_of_the_clean_work": -22.6}}, "agreement": "The methods agree on the sign. In r²SCAN, PBEsol and RPBE it lowers the work of separation of the boundary. They span 0.51 eV, or 10% of the largest."}, "with_the_guest_left_where_that_cut_finds_it": "the same form", "notes_on_the_results": {"doubts": ["Relaxed again without the guest, the host of the lowest form on the faces ends in another form, 0.92 eV below the clean parted cell in r²SCAN. The guest's energies there count from that host. If it takes that form only once the guest has gone, they're too high by as much.", "In r²SCAN, on the faces, the cell without the guest is magnetic, which may be an artefact.", "So its faces are metastable, and the value of a guest that disturbs them is unsure by up to about 0.9 eV."]}}, "structure": {"about": "The lowest form at the boundary, relaxed in r²SCAN, in Å, from the guest outwards. The boundary is normal to z.", "cell": [[11.276, 0.0, 0.0], [0.0, 9.207, 0.0], [0.0, 0.0, 24.144]], "atoms": "Cl 0.00 0.00 0.00; Si 0.00 -0.82 2.02; Si -2.11 0.99 0.68; Si 2.11 0.99 0.68; Si 0.00 -2.69 -0.66; Si 0.00 2.66 -0.79; Si -1.95 -0.17 -2.00; Si 1.95 -0.17 -2.00; Co 0.00 0.76 -2.83; Si 0.00 -1.59 -2.88; Co -1.90 0.11 2.74; Co 1.90 0.11 2.74; Co 0.00 -3.03 1.56; Co 1.93 -2.55 -1.75; Co -1.93 -2.55 -1.75; Co -3.68 0.09 -0.52; Co 3.68 0.09 -0.51; Co 1.89 3.19 0.33; Co -1.89 3.19 0.33; Si 0.00 0.89 3.83; Si -1.93 -2.24 2.72; Si 1.93 -2.24 2.72; Si -1.88 2.44 2.66; Si 1.88 2.44 2.66; Si -3.77 -0.69 1.64; Si 3.77 -0.69 1.64; Si 0.00 3.89 1.56; Si 1.95 -3.70 0.50; Si -1.95 -3.70 0.50; Si 0.00 3.03 -3.10; Si 3.82 -2.22 -0.47; Si -3.82 -2.22 -0.47; Si 3.79 2.39 -0.71; Si -3.80 2.39 -0.71; Si -1.91 1.49 -3.98; Si 1.91 1.49 -3.98; Co 3.86 0.71 -2.89; Co -3.87 0.71 -2.89; Co 0.00 3.17 3.72; Si 1.81 4.28 -1.71; Si -1.81 4.28 -1.71; Si 0.00 0.02 -5.05; Si -3.79 -1.66 -2.97; Si 3.79 -1.66 -2.97; Co 3.79 -3.01 1.61; Co -3.79 -3.01 1.61; Si -1.88 -0.67 4.90; Si 1.89 -0.67 4.90; Si 0.00 -3.74 3.77; Si -1.89 -3.06 -4.03; Si 1.89 -3.06 -4.03; Si -3.78 0.86 3.81; Si 3.78 0.86 3.81; Co 0.00 -2.27 -5.04; Si 3.77 3.90 1.55; Si -3.77 3.90 1.55; Si 3.76 3.01 -3.03; Si -3.76 3.01 -3.03; Si -5.64 0.85 0.54; Co 1.90 3.84 -3.93; Co -1.90 3.84 -3.93; Si 5.64 -0.35 -1.72; Co 0.00 0.09 5.98; Co -1.88 -2.97 4.88; Co 1.88 -2.97 4.88; Co -3.76 3.17 3.72; Co 3.77 3.16 3.72; Co -5.64 0.10 2.69; Si -3.77 0.02 -5.09; Si 3.78 0.02 -5.09; Si 0.00 -2.21 5.97; Si 0.01 2.40 5.91; Co -1.88 0.79 -6.12; Co 1.88 0.79 -6.12; Co 5.64 3.17 0.37; Si -1.88 3.94 4.82; Si 1.88 3.94 4.82; Co 5.64 -2.73 -1.81; Si -3.77 -3.74 3.79; Si 3.78 -3.74 3.79; Si -1.87 -1.51 -6.18; Si 1.87 -1.51 -6.18; Si 5.64 -2.21 2.74; Si -5.64 2.41 2.61; Co -3.76 -2.28 -5.13; Co 3.76 -2.28 -5.13; Si 5.64 -3.71 0.45; Si 0.00 -4.58 -5.07; Co -3.76 0.08 5.98; Co 3.77 0.08 5.98; Si -5.64 1.55 -4.05; Si -1.87 3.09 -6.15; Si 1.88 3.09 -6.15; Si -5.64 4.13 -1.64; Si -1.88 0.87 7.04; Si 1.89 0.87 7.04; Si 0.00 1.56 -7.21; Si -3.75 2.39 5.90; Si -3.76 -2.21 5.98; Si 3.77 2.39 5.90; Si 3.76 -2.21 5.98; Si -5.63 -0.67 4.87; Si -5.64 -3.03 -4.12; Si -3.76 -4.58 -5.09; Si 3.76 -4.58 -5.09; Si 0.00 -3.03 -7.25; Co 5.64 3.92 -3.88; Co -1.87 3.17 6.98; Co 1.89 3.17 6.98; Co -5.64 -2.97 4.90; Si 0.01 -0.59 8.13; Si -1.87 -3.73 7.02; Si 1.88 -3.73 7.02; Co 0.00 3.87 -7.21; Si -3.75 1.56 -7.23; Si 3.75 1.56 -7.23; Si -5.64 3.93 4.82; Co -5.64 0.81 -6.17; Si -1.87 0.02 -8.30; Si 1.88 0.03 -8.30; Si -5.64 -1.50 -6.22; Co 0.01 -2.99 8.20; Si -3.75 -3.04 -7.29; Si 3.76 -3.04 -7.29; Co -1.87 -2.27 -8.36; Co 1.88 -2.27 -8.36; Si -5.64 3.11 -6.13; Si 0.01 3.94 8.01; Si -3.75 -0.59 8.13; Si 3.77 -0.59 8.13; Co -3.76 3.86 -7.22; Co 3.76 3.86 -7.22; Si -5.63 0.87 7.04; Co 0.00 0.79 -9.37; Co -1.87 0.17 9.24; Co 1.88 0.17 9.24; Si -1.87 -2.11 9.06; Si 1.88 -2.11 9.06; Co -3.75 -2.99 8.20; Co 3.76 -2.99 8.20; Co -5.63 3.17 6.98; Si 0.00 -1.53 -9.47; Si -1.87 -4.57 -8.31; Si 1.88 -4.57 -8.31; Si -1.87 2.55 9.15; Si 1.88 2.55 9.15; Si -3.75 3.94 8.01; Si 3.77 3.94 8.01; Si -5.63 -3.74 7.03; Si 0.00 3.10 -9.37; Si -5.63 0.02 -8.33; Co -3.75 0.78 -9.38; Co 3.76 0.78 -9.38; Si -3.75 -1.53 -9.47; Si 3.76 -1.53 -9.47; Si 0.01 1.15 10.28; Co -5.63 -2.28 -8.38; Si -3.75 3.09 -9.38; Si 3.76 3.09 -9.38; Si -1.87 1.56 -10.45; Si 1.88 1.56 -10.45; Co -5.63 0.17 9.24; Si -5.63 -2.11 9.06; Co 0.01 3.54 10.29; Si 0.01 -3.28 10.43; Si -3.75 1.15 10.28; Si 3.76 1.15 10.28; Si -5.63 -4.58 -8.31; Si -5.63 2.55 9.15; Si -1.87 -3.03 -10.52; Si 1.88 -3.03 -10.52; Co -1.87 3.90 -10.47; Co 1.88 3.90 -10.47; Si 0.01 0.02 -11.51; Co -3.75 3.54 10.29; Co 3.76 3.54 10.29; Si -3.75 -3.28 10.43; Si 3.76 -3.28 10.43; Si -1.87 -1.50 11.40; Si 1.88 -1.50 11.40; Co -1.87 0.78 11.58; Co 1.88 0.78 11.58; Co 0.00 -2.31 -11.71; Si -5.63 1.56 -10.45; Si -3.75 0.01 -11.51; Si 3.76 0.01 -11.51; Si -1.87 3.09 11.61; Si 1.88 3.09 11.61; Si -5.63 -3.03 -10.54; Si 0.00 4.57 -11.62; Co -5.63 3.89 -10.47; Co -3.75 -2.31 -11.71; Co 3.76 -2.31 -11.71; Si -5.63 -1.50 11.40; Co -5.63 0.78 11.58; Si -3.75 4.56 -11.62; Si 3.76 4.56 -11.62; Si -5.63 3.09 11.61"}, "run_times": ["relaxations with the learned potential PET-MAD, which propose the guest's sites, 3 runs (96 to 198 atoms): 46 to 669 s each on 16 vCPUs (AMD EPYC).", "r²SCAN relaxation, 13 runs (96 to 198 atoms): 48 to 805 s each on 8 vCPUs (AMD EPYC, Intel Xeon).", "r²SCAN single point, with a search for lower electronic states, in the DFT code, 4 runs (96 atoms): 340 to 477 s each on 8 vCPUs (AMD EPYC).", "PBEsol stresses of the perfect crystal, for its lattice, in the DFT code (3 atoms): 6 s on 16 vCPUs (AMD EPYC).", "PBEsol single point, with a search for lower electronic states, in the DFT code, 2 runs (96 atoms): 176 to 418 s each on 8 vCPUs (AMD EPYC, Intel Xeon).", "RPBE stresses of the perfect crystal, for its lattice, in the DFT code (3 atoms): 6 s on 16 vCPUs (AMD EPYC).", "RPBE single point, with a search for lower electronic states, in the DFT code, 2 runs (96 atoms): 163 to 1,002 s each on 8 vCPUs (AMD EPYC, Intel Xeon).", "r²SCAN single point, with a search for lower electronic states, in the DFT code, 7 runs (198 atoms): 810 to 1,699 s each on 16 vCPUs (AMD EPYC, Intel Xeon).", "PBEsol single point, with a search for lower electronic states, in the DFT code, 5 runs (198 atoms): 21 to 36 s each on one H200.", "RPBE single point, with a search for lower electronic states, in the DFT code, 5 runs (198 atoms): 22 to 44 s each on one H200.", "r²SCAN relaxation, 3 runs (198 atoms): 17 to 31 s each on one H200.", "r²SCAN relaxation (198 atoms): 385 s on 16 vCPUs (Intel Xeon).", "r²SCAN single point, with a search for lower electronic states, in the DFT code, 3 runs (198 atoms): 78 to 127 s each on one H200.", "r²SCAN relaxation (324 atoms): 11 s on one H100.", "r²SCAN single point, with a search for lower electronic states, in the DFT code, 2 runs (324 atoms): 81 to 82 s each on one H100."]}